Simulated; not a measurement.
{"formula": "Ba2Ga3Si2", "space_group": "C2/m", "property": "Bader charges", "method": {"name": "r²SCAN, with Bader's analysis of the density", "program": "our DFT code", "known_error": "In our tests on over 100 crystals, our DFT code's and VASP's mean charges of an element differed by 0.01 e in the median, and by about 0.3 e at most, in perchlorates, where our DFT code's match a calculation with all the electrons."}, "notes": ["Sites are numbered by element in the order of the structure's list, and are given only where an element's atoms differ by 0.05 e or more.", "A Bader charge is not an oxidation state: in a salt it's usually smaller, and in an alloy it also counts how the atoms share the space.", "Our own script averages the atoms' charges, and gives any maximum of the density on a bond between two like atoms of a non-metal or metalloid to those atoms.", "Electrons between the atoms, as in an electride, count as an atom's unless the density has a maximum there."], "structure": {"cell": {"a": 12.765, "b": 4.169, "c": 6.85, "beta": 98.89}, "sites": [["Ba", "4i", 0.331, 0, 0.2741], ["Ga", "2a", 0, 0, 0], ["Ga", "4i", 0.3849, 0, 0.8017], ["Si", "4i", 0.0552, 0, 0.3738]], "relaxed_in": "r²SCAN", "starting_structure": "a calculated one from the Alexandria database"}, "values": {"mean_charges_e": {"Ba": 1.19, "Ga": -0.33, "Si": -0.7}, "charges_of_unlike_sites_e": {"Ga1": -0.24, "Ga2": -0.37}, "mean_basin_volumes_Å3": {"Ba": 28.4, "Ga": 24.6, "Si": 24.7}}, "ground_state": {"method": "r²SCAN", "program": "our DFT code", "energy_above_hull_meV_per_atom": 102, "magnetic_order": "none"}, "run_times": {"this_property": ["Our DFT code, r²SCAN single point with Bader charges (7 atoms, 560 k-points): 11 s on 16 vCPUs (AMD EPYC)."]}}